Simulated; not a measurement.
{"formula": "Ni3Pa(BO3)4", "space_group": "C2", "property": "relaxed structure and formation energy", "method": {"name": "r²SCAN+U (U = 2.4 eV on Ni)", "program": "dft", "known_error": "On oxides and halides with a U in our tests, it missed measured formation enthalpies by 0.03 eV per atom and volumes by 1% on average."}, "notes": ["A learned potential took the relaxation's first steps, and DFT finished it. No distortion of lower symmetry was looked for, except any that an order of spins or orbitals brings, so the crystal may be unstable against one.", "The values with spin–orbit coupling rest on a further run, with no atom moved and the spins started along c. All the others leave it out. With Pa to Cm we haven't tested the coupling's effect on the formation energy against measurement, and it can differ much between functionals and between programs.", "The hull is built from a list of measured and predicted phases of these elements, in the same method. Most of those were relaxed by a learned potential and then loosely by DFT, which in a few left the potential's cell as it was.", "The energies of the metals with a U, and of O₂, F₂ and Cl₂, each have a shift that is fitted to measured formation enthalpies.", "A label such as Ni1 counts that element's sites, in the structure's order.", "Our list of phases has no other structure of this formula, so none was compared.", "Few compounds of Pa have been made, so a missing competing phase is likelier than usual.", "Protactinium has no stable isotope, so this crystal is radioactive.", "r²SCAN+U can choose the wrong magnetic order, or give one to a crystal that really has none."], "caution": "Some of these results are doubtful; see the notes after them.", "structure": {"cell": {"a": 7.724, "b": 9.214, "c": 6.092, "beta": 114.11}, "sites": [["Ni", "2a", 0, 0, 0], ["Ni", "4c", 0.2158, 0.3371, 0.5369], ["Pa", "2a", 0, 0.599, 0], ["B", "2b", 0, 0.0527, 0.5], ["B", "2b", 0, 0.6084, 0.5], ["B", "4c", 0.2252, 0.2861, 0.0558], ["O", "2b", 0, 0.2002, 0.5], ["O", "2b", 0, 0.4636, 0.5], ["O", "4c", 0.0717, 0.981, 0.3596], ["O", "4c", 0.0898, 0.678, 0.3754], ["O", "4c", 0.165, 0.3846, 0.1777], ["O", "4c", 0.181, 0.8286, 0.0819], ["O", "4c", 0.2236, 0.1359, 0.0686]], "relaxed_in": "r²SCAN+U (U = 2.4 eV on Ni)", "before_relaxation": {"source": "a calculated one from the Alexandria database", "space_group": "R32", "cell": {"a": 9.57, "c": 7.768}, "sites": [["Ni", "9d", 0.5541, 0, 0], ["Pa", "3a", 0, 0, 0], ["B", "3b", 0, 0, 0.5], ["B", "9e", 0.4516, 0, 0.5], ["O", "9e", 0.5924, 0, 0.5], ["O", "9e", 0.8574, 0, 0.5], ["O", "18f", 0.0232, 0.206, 0.1705]]}}, "values": {"formation_energy_eV_per_atom": -2.32, "energy_above_hull_meV_per_atom": 86, "band_gap_eV": 0.0, "states_at_fermi_level_per_eV_per_atom": 0.1, "unenhanced_sommerfeld_coefficient_mJ_per_K2_per_mol_of_atoms": 0.24, "density_g_per_cm3": 5.39, "volume_Å3_per_atom": 9.89, "magnetic_order": "ferromagnetic", "kind_of_order_is_decided_in_this_method": true, "net_moment_μB_per_formula_unit": 5.0, "formation_energy_with_spin_orbit_eV_per_atom": -2.324, "band_gap_with_spin_orbit_eV": 0.0, "states_at_fermi_level_with_spin_orbit_per_eV_per_atom": 0.1, "dimensions_of_bonding": 3, "is_polar": true, "nearest_neighbours_Å": {"B–O": 1.33, "Ni–O": 1.97, "Pa–O": 2.22}, "neighbours": {"Ni1 and Ni2": "6 O at 1.97 to 2.13 Å [NiO₆ octahedron, angles 75 to 104°]", "Pa": "8 O (2 at 2.22, 4 at 2.36 and 2 at 2.47 Å) [2 more O at 3.29 Å]", "B1, B2 and B3": "3 O at 1.33 to 1.39 Å", "O1, O2 and O3": "1 B at 1.33 to 1.36 Å and 2 Ni at 1.97 to 2.04 Å", "O4, O5 and O7": "1 B at 1.37 to 1.39 Å, 1 Ni at 2.01 to 2.11 Å and 1 Pa at 2.22 to 2.36 Å", "O6": "1 B at 1.37 Å, 2 Ni at 2.03 and 2.13 Å and 1 Pa at 2.47 Å"}, "shortest_distances_of_other_pairs_Å": {"Ni–Ni": 3.16, "Ni–Pa": 3.54}, "lowest_mixture_of_other_formulas": [{"formula": "NiB4O7", "space_group": "P6_522", "share_of_atoms": 0.491, "formation_energy_eV_per_atom": -2.418, "structure_is_from": "OQMD"}, {"formula": "Ni3O2(BO3)", "space_group": "Pbam", "share_of_atoms": 0.327, "formation_energy_eV_per_atom": -1.609, "structure_is_from": "the Materials Project"}, {"formula": "Pa2O5", "space_group": "R-3m", "share_of_atoms": 0.175, "formation_energy_eV_per_atom": -3.954, "structure_is_from": "our own calculations"}, {"formula": "O2", "share_of_atoms": 0.007}], "energy_above_that_mixture_meV_per_atom": 86}, "notes_on_the_results": {"notes": ["The states at the Fermi level are averaged over about 0.1 eV. Its bands overlap so little that this average may be what gives it most of them, so they and the Sommerfeld coefficient are only rough.", "The crystal's relaxation began in space group R32 with 20 atoms in the primitive cell, and didn't keep that symmetry.", "Through its 6 O, Ni1 shares edges with 2 Ni and 1 Pa, and corners with 2 Pa and 6 B. Through its 6 O, Ni2 shares edges with 2 Ni and 1 Pa, and corners with 1 Pa and 6 B. Through its 8 O, Pa shares edges with 3 Ni and 2 B, and corners with 4 Ni and 4 B. Through its 3 O, B1 shares corners with 6 Ni. Through its 3 O, B2 shares corners with 4 Ni and 2 Pa. Through its 3 O, B3 shares an edge with 1 Pa, and corners with 4 Ni and 1 Pa.", "The formation energy is relative to Ni's fitted energy, tetragonal Pa, α-rhombohedral B and O₂'s fitted energy.", "Occupations of the d shells' natural orbitals, out of 1 for each spin, with U = 2.4 eV on Ni: Ni2, majority 1.00 × 3, 0.99, 0.94 and minority 1.00 × 3, 0.16, 0.13; Ni1, majority 1.00 × 2, 0.99 × 2, 0.95 and minority 1.00 × 3, 0.14 × 2.", "The electrons with a U may settle in several states, and this is the lowest that a search found in this cell.", "It has no gap, as the valence and conduction bands overlap, by at least 0.18 eV.", "With spin–orbit coupling it has no gap, as the valence and conduction bands, of both spins together, overlap by at least 0.18 eV. Without it there is none, as they overlap by at least 0.18 eV. The two overlaps come from different k-points, so a change in them needn't all be the coupling's.", "The crystal comes out as a metal with its U, which suits insulators: a U favours moments, and an order of charges or orbitals that would open a gap can be missed."]}, "run_times": {"relaxation_and_ground_state": ["The learned potential PET-OMat, first guess at the structure, which DFT may not use (20 atoms): 11 s on 4 vCPUs (AMD EPYC).", "r²SCAN+U single point, 7 runs (20 atoms): from 38 s (180 k-points, light settings) to 2.0 min (48 k-points, spin-polarised) on 4 vCPUs (Intel Xeon), summing to 9.3 min.", "r²SCAN+U single point, 42 runs (spin-polarised): from 15 s (20 atoms, 180 k-points, light settings) to 10 min (80 atoms, 48 k-points, light settings) on 16 vCPUs (Intel Xeon), summing to 1.7 h.", "r²SCAN+U search for the lowest filling of the orbitals, 3 runs (spin-polarised, light settings): from 89 s (40 atoms, 9 k-points) to 3.3 min (20 atoms, 18 k-points) on 4 vCPUs (Intel Xeon), summing to 6.7 min.", "r²SCAN+U relaxation, 13 runs (spin-polarised): from 4.0 min (20 atoms, 6×6×6 k-mesh, 6 steps) to 46 min (40 atoms, 108 k-points, 13 steps) on 16 vCPUs (Intel Xeon), summing to 4.8 h.", "r²SCAN+U single point with band energies, 4 runs (20 atoms, 490 k-points, spin-polarised): from 3.7 min (bands at 10 k-points) to 5.2 min (bands at 25 k-points) on 16 vCPUs (Intel Xeon), summing to 18 min.", "r²SCAN+U single point with density of states (20 atoms, 100 k-points, 800-point k-mesh for the density of states, spin-polarised): 73 s on 16 vCPUs (AMD EPYC).", "r²SCAN+U+SOC single point with density of states (20 atoms, 100 k-points, 800-point k-mesh for the density of states): 15 min on 16 vCPUs (Intel Xeon).", "r²SCAN+U+SOC single point with band energies (20 atoms, 100 k-points, bands at 18 k-points): 6.3 min on 16 vCPUs (Intel Xeon).", "Together these used 115 vCPU-hours."]}}